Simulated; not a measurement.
{"formula": "Be3N2", "space_group": "Ia-3", "property": "band gap under pressure", "method": {"name": "r²SCAN, from cells of slightly less and more volume with the shape and atoms relaxed, at 0 K", "program": "dft", "known_error": "In our tests of r²SCAN on nine mostly stiff crystals without moments, the gap's dE/d ln V was on average 1.0 eV from the measured one and its dE/dP 7 meV per GPa, though a soft crystal's error per GPa can be many times that."}, "notes": ["The remaining notes are on the crystal's structure and ground state.", "The gap in r²SCAN is typically 20 to 30% too narrow, by our tests."], "structure": {"cell": {"a": 8.114}, "sites": [["Be", "48e", 0.1043, 0.1361, 0.6302], ["N", "8a", 0, 0, 0], ["N", "24d", 0.271, 0, 0.25]], "relaxed_in": "r²SCAN", "starting_structure": "a measured one from the Crystallography Open Database"}, "values": {"gap_slope_with_pressure_meV_per_GPa": 5.0, "gap_slope_with_log_volume_eV": -1.13, "least_direct_gap_slope_with_log_volume_eV": -1.13, "hydrostatic_bulk_modulus_GPa": 227}, "ground_state": {"method": "r²SCAN", "program": "dft", "energy_above_hull_meV_per_atom": 0, "band_gap_eV": 3.99, "magnetic_order": "none"}, "notes_on_the_results": {"notes": ["With 2% less and more volume (steps of 0.02 in ln V), and the shape and atoms relaxed, the pressure changes by +4.70 and −4.37 GPa, which is a bulk modulus of 227 GPa.", "The r²SCAN gap changes by +22 meV when squeezed and by −23 meV when stretched, so dE/d ln V is −1.13 eV and dE/dP is 5.0 meV per GPa.", "The gap stays direct, so the least direct gap has nearly the same slope."]}, "run_times": {"this_property": ["r²SCAN relaxation in a fixed cell, 3 runs (40 atoms, 6×6×6 k-mesh): from 7 s (3 steps) to 12 s (4 steps) on 16 vCPUs (AMD EPYC), summing to 29 s.", "r²SCAN single point with band energies (40 atoms, 32 k-points, bands at 25 k-points): 7 s on 16 vCPUs (AMD EPYC).", "r²SCAN single point with band energies, 2 runs (40 atoms, 32 k-points, bands at 8 k-points): 8 to 9 s each on 4 vCPUs (AMD EPYC).", "Together these used 11 vCPU-minutes."]}}